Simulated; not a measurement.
{"formula": "GaGeTe3", "space_group": "Cmc2_1", "property": "orbital make-up of the electronic states", "method": {"name": "r²SCAN+rVV10, with Löwdin's projections of the states", "program": "our DFT code", "known_error": "In our tests on 61 crystals, our DFT code and VASP agreed within 0.05 eV on a centre and 1 point on a share nine times in ten, but another choice of orbitals often changes a share by 10 to 60% of itself, and typically moves a centre by 0.1 eV, or by 0.3 for an early metal's d and 0.7 for a metal's p."}, "notes": ["Our DFT code projects the states on free atoms' orbitals, made orthogonal by Löwdin's method, and our own script averages over energy, so counts and shares are approximate.", "A shell's centre is the mean energy of the middle 80% of its filled states, over all its element's atoms, and its marks are the means around their 10% and 90% points. Its count includes its share of the bonds, so a formally empty shell has one too.", "Energies are from the Fermi level, and states are counted down to −17 eV. A shell may have gaps between its marks, so its centre is a mean and needn't be a level. Weight in a distant band can pull a mark far out, and the centre too.", "Densities of states are of both spins, and are converged to about 5%, except beside narrow peaks and in dips. Those at the Fermi level are averaged over about 0.1 eV, so beside a steep edge they take in its tail.", "The rest of the states lies in shells that aren't named, such as most elements' outer s, or in no orbital, as between the atoms.", "These states are calculated without spin–orbit coupling, which would split Te 5p."], "values": {"filled_shells": {"Ga 4s": {"electrons_per_atom": 1.2, "centre_eV": -7.04, "lower_mark_eV": -12.1, "upper_mark_eV": -4.1}, "Ga 4p": {"electrons_per_atom": 1.9, "centre_eV": null, "lower_mark_eV": null, "upper_mark_eV": -1.4}, "Ge 4s": {"electrons_per_atom": 1.7, "centre_eV": -7.7, "lower_mark_eV": -12.1, "upper_mark_eV": -1.3}, "Ge 4p": {"electrons_per_atom": 2.3, "centre_eV": null, "lower_mark_eV": null, "upper_mark_eV": -1.5}, "Te 5s": {"electrons_per_atom": 1.8, "centre_eV": -10.95, "lower_mark_eV": -12.4, "upper_mark_eV": -5.8}, "Te 5p": {"electrons_per_atom": 4.1, "centre_eV": -2.5, "lower_mark_eV": -5.9, "upper_mark_eV": -0.6}}, "states_at_the_fermi_level_per_eV_per_atom": 0.46, "mean_states_per_eV_per_atom_in_ranges_from_the_fermi_level": {"−1.5 to 0 eV": 0.62, "−0.3 to 0 eV": 0.44, "0 to 0.3 eV": 0.35, "0 to 1.5 eV": 0.15}, "shares_at_the_fermi_level_percent": {"Te 5p": 76, "Ge 4s": 15, "Ge 4p": 3, "Ga 4p": 2, "Te 5s": 1, "the rest": 2}, "states_at_the_fermi_level_per_eV_per_atom_of_its_element": {"Ga 4s": 0.011, "Ga 4p": 0.05, "Ge 4s": 0.34, "Ge 4p": 0.081, "Te 5s": 0.009, "Te 5p": 0.58}}, "structure": {"cell": {"a": 4.066, "b": 21.226, "c": 6.875}, "sites": [["Ga", "4a", 0, 0.123, 0], ["Ge", "4a", 0, 0.3356, 0.0663], ["Te", "4a", 0, 0.0975, 0.3694], ["Te", "4a", 0, 0.2297, 0.8081], ["Te", "4a", 0, 0.4383, 0.3393]], "relaxed_in": "r²SCAN+rVV10", "starting_structure": "a calculated one from the Alexandria database"}, "ground_state": {"method": "r²SCAN+rVV10", "program": "our DFT code", "energy_above_hull_meV_per_atom": 72, "magnetic_order": "none"}, "notes_on_the_results": {"notes": ["Part of Ga 4p lies far down, among the s bands, which pull its lower mark down to −11.6 eV, and can pull its centre too, which comes out at −4.87 eV, so neither is given as a value.", "Part of Ge 4p lies far down, among the s bands, which pull its lower mark down to −11.1 eV, and can pull its centre too, which comes out at −4.10 eV, so neither is given as a value.", "Within 1.5 eV of the Fermi level the density of states, per eV and atom and averaged over about 0.1 eV, is highest (0.87) at −1.10 eV. Unaveraged, it is under 0.002, as in a gap or a very light band, from about +0.73 to +1.28 eV."]}, "run_times": {"this_property": ["Our DFT code, r²SCAN+rVV10 single point with density of states (10 atoms, 405 k-points, 2,890-point k-mesh for the density of states): 1.9 min on 16 vCPUs (AMD EPYC)."]}}